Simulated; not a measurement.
{"formula": "C23H14O3", "space_group": "P-1", "property": "spin–orbit splittings at the band edges", "method": {"name": "r²SCAN with spin–orbit coupling", "program": "dft", "known_error": "In our tests on 11 semiconductors with no atom heavier than tellurium, r²SCAN's split-off energies were typically 5% under the measured ones (in Carrier and Wei, arXiv:cond-mat/0403409), while its gaps are usually too narrow, and its spin splittings have had only one test against measurement (Sakano et al., arXiv:1205.3005)."}, "notes": ["The bands, and so the gap, were made self-consistent with spin–orbit coupling, with no atom moved.", "The crystal has an inversion, which with time reversal keeps every level twofold, so no band's spins are split.", "Coordinates of k are in the reciprocal axes of the conventional cell.", "The remaining notes are on the crystal's structure and ground state.", "In a crystal of molecules, the gap in r²SCAN+rVV10 was typically 35 to 45% narrower than by G₀W₀ in our tests."], "values": {"r²SCAN_gap_without_the_coupling_eV": 2.24, "r²SCAN_gap_with_the_coupling_eV": 2.24, "valence_top_at": "zone-boundary point k = (0.5, 0.5, 0)", "conduction_bottom_at": "zone-boundary point k = (0.5, 0, 0)", "valence_spin_splitting_meV": 0, "valence_spin_splitting_coefficient_α_eV_Å": 0, "conduction_spin_splitting_meV": 0, "conduction_spin_splitting_coefficient_α_eV_Å": 0}, "structure": {"cell": {"a": 9.208, "b": 9.585, "c": 10.153, "alpha": 63.21, "beta": 81.57, "gamma": 84.43}, "sites": [["C", "2i", 0.0222, 0.1184, 0.1858], ["C", "2i", 0.0665, 0.1257, 0.6189], ["C", "2i", 0.0636, 0.847, 0.4453], ["C", "2i", 0.0876, 0.99, 0.7479], ["C", "2i", 0.0933, 0.6186, 0.2066], ["C", "2i", 0.1137, 0.4914, 0.1741], ["C", "2i", 0.1534, 0.0908, 0.2493], ["C", "2i", 0.1729, 0.955, 0.3804], ["C", "2i", 0.1891, 0.7419, 0.1366], ["C", "2i", 0.2271, 0.4898, 0.0663], ["C", "2i", 0.2568, 0.3512, 0.0399], ["C", "2i", 0.2757, 0.4801, 0.755], ["C", "2i", 0.2736, 0.2004, 0.1801], ["C", "2i", 0.2898, 0.3511, 0.9057], ["C", "2i", 0.3041, 0.7389, 0.032], ["C", "2i", 0.3207, 0.4105, 0.65], ["C", "2i", 0.3216, 0.6153, 0.9948], ["C", "2i", 0.3253, 0.481, 0.4965], ["C", "2i", 0.3407, 0.2079, 0.8889], ["C", "2i", 0.3694, 0.2549, 0.7275], ["C", "2i", 0.386, 0.3938, 0.422], ["C", "2i", 0.4329, 0.1686, 0.6537], ["C", "2i", 0.442, 0.2409, 0.4993], ["H", "2i", 0.0041, 0.6206, 0.2885], ["H", "2i", 0.0057, 0.2239, 0.0849], ["H", "2i", 0.0399, 0.3949, 0.2292], ["H", "2i", 0.0807, 0.7425, 0.5464], ["H", "2i", 0.1522, 0.2101, 0.5667], ["H", "2i", 0.1891, 0.9682, 0.797], ["H", "2i", 0.1752, 0.8404, 0.1631], ["H", "2i", 0.2739, 0.9357, 0.4299], ["H", "2i", 0.2866, 0.6012, 0.4367], ["H", "2i", 0.3791, 0.8344, 0.9792], ["H", "2i", 0.3923, 0.4453, 0.3019], ["H", "2i", 0.411, 0.6143, 0.9129], ["H", "2i", 0.4743, 0.0496, 0.7142], ["H", "2i", 0.4908, 0.1788, 0.4363], ["O", "2i", 0.2342, 0.6154, 0.7207], ["O", "2i", 0.3542, 0.077, 0.9894], ["O", "2i", 0.3887, 0.1829, 0.2334]], "relaxed_in": "r²SCAN+rVV10", "starting_structure": "a measured one from the Crystallography Open Database"}, "ground_state": {"method": "r²SCAN+rVV10", "program": "dft", "energy_above_hull_meV_per_atom": 235, "magnetic_order": "none"}, "notes_on_the_results": {"notes": ["Without the coupling, neither edge is a threefold level that lies clear of the other bands, so no split-off energy is given.", "The remaining notes are on the crystal's structure and ground state.", "Its volume ends 7% smaller than in the measured structure from which it began. The calculation leaves out thermal and zero-point expansion."]}, "run_times": {"this_property": ["r²SCAN single point, 2 runs (80 atoms): 13 s (18 k-points) and 32 s (60 k-points) on 16 vCPUs (Intel Xeon).", "r²SCAN single point with band energies, 2 runs (80 atoms, 18 k-points): 37 s (bands at 83 k-points) and 44 s (bands at 52 k-points) on 16 vCPUs (Intel Xeon).", "r²SCAN+SOC single point with band energies (80 atoms, 18 k-points, with a search for the band edges over many further k-points): 27 s on 16 vCPUs (AMD EPYC).", "Together these used 41 vCPU-minutes."]}}